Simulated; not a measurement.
{"formula": "La3Cu2Zn2As4", "space_group": "P-3m1", "property": "electric field gradients and quadrupole couplings", "method": {"name": "r²SCAN", "program": "dft", "known_error": "In our tests on 74 crystals, 83 quadrupole couplings of various elements lay typically 10% from the measured ones, and within 25% four times in five, though small ones can be far off."}, "notes": ["The gradients are for atoms at rest. Vzz is the tensor's principal value of largest size. A coupling is the size of eQVzz/h, for the isotope's tabulated quadrupole moment Q (Stone, IAEA, INDC(NDS)-0833, 2021). A site's number counts its element's sites in the structure's order."], "structure": {"cell": {"a": 4.169, "c": 15.781}, "sites": [["La", "1a", 0, 0, 0], ["La", "2c", 0, 0, 0.2705], ["Cu", "2d", "1/3", "2/3", 0.1358], ["Zn", "2d", "1/3", "2/3", 0.5614], ["As", "2d", "1/3", "2/3", 0.397], ["As", "2d", "1/3", "2/3", 0.8621]], "relaxed_in": "r²SCAN", "starting_structure": "a calculated one from the Alexandria database"}, "values": {"sites": {"La1": {"Vzz_1e21_V_per_m2": -0.67, "asymmetry": 0.0, "isotope": "139La", "quadrupole_coupling_size_MHz": 3.36, "highest_NQR_line_MHz": 0.72}, "La2": {"Vzz_1e21_V_per_m2": -0.86, "asymmetry": 0.0, "isotope": "139La", "quadrupole_coupling_size_MHz": 4.28, "highest_NQR_line_MHz": 0.918}, "Cu": {"Vzz_1e21_V_per_m2": 2.29, "asymmetry": 0.0, "Vzz_axis": "along c", "isotope": "63Cu", "quadrupole_coupling_size_MHz": 12.2, "highest_NQR_line_MHz": 6.09}, "Zn": {"Vzz_1e21_V_per_m2": 0.75, "asymmetry": 0.0, "isotope": "67Zn", "quadrupole_coupling_size_MHz": 2.22, "highest_NQR_line_MHz": 0.665}, "As1": {"Vzz_1e21_V_per_m2": -2.73, "asymmetry": 0.0, "isotope": "75As", "quadrupole_coupling_size_MHz": 20.5, "highest_NQR_line_MHz": 10.3}, "As2": {"Vzz_1e21_V_per_m2": -5.42, "asymmetry": 0.0, "isotope": "75As", "quadrupole_coupling_size_MHz": 40.8, "highest_NQR_line_MHz": 20.4}}}, "ground_state": {"method": "r²SCAN", "program": "dft", "energy_above_hull_meV_per_atom": 132, "magnetic_order": "none"}, "notes_on_the_results": {"notes": ["By Löwdin's projections, Cu's d orbitals hold 9.70 electrons, and dxy + dx²−y² − (dxz + dyz)/2 − dz² is −0.02, with z along the axis of Vzz. These counts move charge from anions to cations, so they compare only between sites with like neighbours, and to about 0.03 electron. A positive imbalance makes Vzz more positive, but uneven p orbitals, which aren't counted, often outweigh it.", "At La1, La2, Zn, As1 and As2, a coarser mesh of k-points may change the gradient by up to a quarter, or by 0.04 × 10²¹ V/m² where it is small."]}, "run_times": {"this_property": ["r²SCAN single point with electric field gradients, 2 runs (11 atoms): 14 s (576 k-points) and 20 s (900 k-points) on 16 vCPUs (Intel Xeon).", "r²SCAN single point (11 atoms, 576 k-points): 19 s on 16 vCPUs (Intel Xeon).", "Together these used 14 vCPU-minutes."]}}